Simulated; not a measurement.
{"formula": "BeP2O6", "space_group": "C222_1", "property": "surface energy and band edges", "of": {"face": "(1 0 0)", "termination": "half a plane of O, with half a plane of P at 0.25 Å, 2 O at 0.40 Å, half a plane of O at 0.49 Å and Be2P at 1.19 Å beneath it as cut"}, "method": {"name": "r²SCAN on a slab, with HSE06 for the band edges that are marked so", "program": "dft", "known_error": "In our tests on ten faces, ionisation energies were on average 0.4 eV off in HSE06 and 0.8 in r²SCAN, and up to 1.1 and 1.7 too low (MgO), and seven faces' affinities 0.3 and 0.4 eV off on average, and up to 0.9 and 1.2; the surface energy is untested."}, "notes": ["The cut parts groups that share a corner in the crystal, and leaves the bridging O on only one of them. Such a face may bond again in a way that wasn't found, and lie much lower.", "The band edges are the crystal's own, and leave out the face's states in the gap.", "The cut isn't flat, but goes round some atoms.", "The cut breaks 6.7 Be–O (1.61 to 1.63 Å) and 2.2 P–O (1.59 Å) bonds per nm², for the two new faces together.", "The slab is bare and stoichiometric. A learned potential (PET-OMat) chose its cut and starting positions, from which r²SCAN relaxed it, with its middle held. A reconstruction may have been missed.", "The remaining notes are on the crystal's structure and ground state.", "A real form can lie above another if it is made at high pressure or temperature. DFT can also misrank two forms, as r²SCAN puts rutile above anatase, and hcp Co above bcc.", "The gap in r²SCAN is typically 20 to 30% too narrow, by our tests."], "caution": "Some of these results are doubtful; see the notes after them.", "values": {"surface_energy_J_per_m2": 1.09, "ionisation_energy_eV": 8.96, "electron_affinity_eV": 2.24, "ionisation_energy_hse06_eV": 9.85, "electron_affinity_hse06_eV": 1.93, "gap_at_face_eV": 2.78, "filled_surface_states_above_valence_top_eV": 1.59, "empty_surface_states_below_conduction_bottom_eV": 2.35, "tensile_surface_stress_averaged_over_directions_N_per_m": 1.0, "outer_atoms_move_out_from_slab_middle_A": {"O": 0.96}}, "structure": {"cell": {"a": 10.16, "b": 9.907, "c": 9.063}, "sites": [["Be", "8c", 0.0948, 0.2391, 0.0432], ["P", "4a", 0.9123, 0, 0], ["P", "4b", 0, 0.4446, 0.25], ["P", "8c", 0.2332, 0.3778, 0.7899], ["O", "8c", 0.015, 0.1295, 0.5085], ["O", "8c", 0.0242, 0.3713, 0.1098], ["O", "8c", 0.1173, 0.4559, 0.7112], ["O", "8c", 0.1834, 0.2829, 0.9034], ["O", "8c", 0.1867, 0.0002, 0.3632], ["O", "8c", 0.1856, 0.1795, 0.1706]], "relaxed_in": "r²SCAN", "starting_structure": "a measured one from the Crystallography Open Database", "slab": {"atoms": 144, "thickness_A": 20.3, "surface_cell": {"a": 9.06, "b": 9.91, "gamma": 90.0}}}, "ground_state": {"method": "r²SCAN", "program": "dft", "energy_above_hull_meV_per_atom": 11, "magnetic_order": "none"}, "notes_on_the_results": {"notes": ["Relaxing forms new Be–O bonds of 1.55 Å in place of severed ones.", "It moves Be atoms by up to 1.3 Å, so the values are of a face that has rearranged, and may no longer end as it was cut.", "The surface energy isn't converged with thickness: a thinner slab gives 1.22 J/m².", "The face's states suggest that broken P–O bonds are left dangling, and a face that rebonds can have a far lower energy and other band edges.", "The gap is wider than any in our tests, so the band edges may be off by more than in those.", "The surface stress isn't converged with thickness: a thinner slab gives 1.3 N/m.", "The remaining notes are on the crystal's structure and ground state.", "The crystal lies 11 meV per atom above another structure of this formula, a measured one (COD 1007017) in space group P2_1/c."]}, "run_times": {"this_property": ["The learned potential PET-OMat, first guess at the structure, which DFT may not use (36 atoms): 11 s on 4 vCPUs (AMD EPYC).", "The learned potential PET-OMat, screening and relaxations of candidate slabs, 4 runs: from 2.3 min (at most 128 atoms, 1 face) to 12 min (at most 128 atoms, 8 faces) on 16 vCPUs (AMD EPYC), summing to 32 min.", "r²SCAN relaxation in a fixed cell, 7 runs (cell with vacuum): from 54 s (108 atoms, 4 k-points, 9 steps) to 5.7 min (108 atoms, 36 k-points, 9 steps) on 16 vCPUs (AMD EPYC), summing to 14 min.", "r²SCAN single point, 11 runs: from 13 s (72 atoms, 4 k-points, cell with vacuum) to 4.2 min (108 atoms, 64 k-points, cell with vacuum) on 16 vCPUs (AMD EPYC), summing to 15 min.", "r²SCAN single point, 3 runs (36 atoms): from 19 s (3×3×3 k-mesh) to 33 s (45 k-points) on 4 vCPUs (AMD EPYC), summing to 85 s.", "r²SCAN single point with band energies, 3 runs (cell with vacuum): from 1.8 min (108 atoms, 9 k-points, bands at 14 k-points) to 5.9 min (108 atoms, 64 k-points, bands at 20 k-points) on 16 vCPUs (AMD EPYC), summing to 9.9 min.", "r²SCAN single point with band energies, 2 runs (36 atoms, bands at 1 k-point): 16 s (16 k-points) and 22 s (3×3×3 k-mesh) on 4 vCPUs (AMD EPYC).", "HSE06 single point, 3 runs: from 23 s (36 atoms, 16 k-points) to 2.7 min (108 atoms, 4 k-points, cell with vacuum) on 16 vCPUs (AMD EPYC), summing to 4.2 min.", "Together these used 20 vCPU-hours.", "These runs were for 3 cuts of its faces together."]}}